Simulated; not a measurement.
{"film": "amorphous In–Zn oxide (In:Zn = 1:3)", "defect": "one added Cl", "series": "Added Cl atoms in amorphous In–Zn oxide (In:Zn = 1:3), from site to site", "method": "Plane-wave PAW DFT in our DFT code, at the one k-point (¼, ¼, ¼) and at the film's own fixed lattice. r²SCAN found the structures, with the middle of a smooth cutoff at 330 eV in the searches and then at 540 eV. HSE06, DD-PBE0 and HISS are single points at those structures, at 510 eV. DD-PBE0 has 1/ε∞ = 0.252 of exact exchange, by the film's calculated ε∞, and HISS is a double range-separated hybrid. An even number of electrons was relaxed without spin, and then tested for a lower magnetic state in r²SCAN, but not in the hybrids. \"HSE06, relaxed\" is no single point, but has each structure converged again in HSE06. At each charge DFT relaxed starting structures about the site. Where a first round of those gave a form of the wanted sort, with an even number of electrons, a learned potential proposed more. The lowest form of that sort was taken, which needn't be the lowest in the cell. Where hops were searched, it then settled, step by step, into any lower minimum that it reaches with its charge kept, either over less than 0.2 eV or, if that minimum is no hop away, by a way no higher than its lowest hop. The film wasn't annealed about it. Only the ion Cl⁻ was searched, between the film's atoms or in the place of an O that it pushes out. The first starts lay within about 3.5 Å of the chosen O, and were followed wherever they relaxed to. A formation energy has the Fermi level at the same method's conduction edge, counts Cl from ½Cl₂ at rest, and has Kumagai and Oba's correction for a charge's images. The edges are from a 2×2×2 mesh through Γ. Electrons that spread over more than a quarter of the atoms are the band's, and give no value. Atoms' charges and spins, lengths and harmonic wavenumbers are r²SCAN's, the last with all but the defect's own atoms held. A free energy adds the ideal gases, those atoms' modes and an O₂'s spin states, less the chosen O's three modes for each O of the film that those atoms include or replace, and no other change in the film's vibrations or edges. To see whether the glass itself had relaxed, each of r²SCAN's forms was undone and relaxed, which can miss a gain. A form one hop away wasn't, and may include one. It's the end of a hop that was recorded, and others may end lower. In, Ga and Zn count as bonded to O, F or N within 2.65, 2.35 and 2.5 Å, and to Cl within 0.35 more. Two anions are bonded within 2.1 Å, or 2.3 with Cl. A metal's count of O leaves out an added O₂. Its bond to O is broken or made if it passes that length by 0.15 Å on both sides. Coordinates are in Å from the middle of the defect's anions, or from the O that has most of a lone hole, as are a form's distances to the chosen site and to other forms. The film's change leaves out any atom that is added or taken out, with its bonds.", "film's_making": "The film is modelled by 7 cubic, periodic and stoichiometric cells of 153 atoms, with no surface and no hydrogen of their own. A learned potential cooled each from a melt, at 30 K/ps from 1,900 to 700 K, at no pressure. Most compositions were cooled more slowly, but those like this one then tend to crystallise. 3 more of this film's cells were dropped for beginning to crystallise. r²SCAN relaxed the cells to zero pressure, though a cube keeps a shear stress of about 1 GPa, and aged them: it put a vacancy (neutral, and +2) or a proton at each O, or a hydride beside each metal atom, relaxed, undid that and relaxed again, and kept any form that was over 0.04 eV lower with no O–O or metal–metal bond. A wider search can still find lower ones. A sputtered or ALD film isn't made so, and its structure may differ.", "known_errors": "At 30 sites of ten such defects in three compositions, r²SCAN's search was repeated with up to twice the starts and other random shakes. Of their 55 forms, 51 kept their energy within 0.05 eV. The other four differed by 0.3 to 0.5 eV (20 to 35% of r²SCAN's mean gap), two each way, so a search can miss a lower form. In cells four times as large, relaxed again in r²SCAN at the lower cutoff and with no new search, 55 formation energies moved by 0.13 eV, and 39 levels by 0.12 (root mean squares; both about 9% of that gap). Those of charged added O, of two holes and of two trapped electrons moved by up to 0.5. At the same structures, 16 r²SCAN levels differed in VASP by 0.04 eV, and 47 formation energies by 0.08 (root mean squares; 3 and 6% of that gap).", "lab_check": "No energy or level of this defect in an amorphous film was compared with a measurement, so those and their trends with composition are unchecked. In crystals, the enthalpies of making ZnCl₂, GaCl₃ and InCl₃ from their metals' oxides and Cl₂, with O₂ given off, were compared with measured ones, at 298 K and with r²SCAN's harmonic modes. HSE06's were 0.06 eV off for each Cl (a root mean square; 25% of these small enthalpies), within our bar of 0.2 eV, r²SCAN's 28%, DD-PBE0's 24% and HISS's 9%. HSE06's changes between metals were off by 12% of the measured changes, within our bar of 50%. None has dispersion, which would lower these open crystals, so errors may cancel there. HSE06's gap of amorphous InGaZnO₄ is 21% under measured ones, and DD-PBE0's and HISS's are 8 to 9% over.", "cell": {"atoms": "In18 Zn54 O81", "side_Å": 12.39, "film's_density_g/cm³": 6.03}, "site": "cell 3, site 77, an O that was chosen at random, apart from its cell's others", "cell's_gap_eV": {"r²SCAN": 0.96, "HSE06": 2.08, "DD-PBE0": 2.78, "HISS": 2.95, "HSE06, relaxed": 2.13}, "calculated_static_permittivity_in_the_correction": 13.3, "charges": [{"charge": "−1", "starting_structures": "54", "it_is": "a chloride ion", "its_anions": [{"atom": "Cl", "its_metals_(and_how_many_O_each_has)": "Zn at 2.43 Å (3 O), Zn at 2.71 Å (4 O), Zn at 2.72 Å (4 O), In at 2.79 Å (4 O)", "Bader_charge_e": -0.7}], "from_the_chosen_site_Å": 4.89, "film's_change": {"furthest_move": "Zn by 1.61 Å", "move_over_0.5_Å": "4 Zn and 5 O", "bonds_broken": "2 In–O and 7 Zn–O", "bonds_made": "6 Zn–O"}, "atoms_within_3.5_Å_xyz": "Cl 0.00 0.00 0.00; Zn -0.97 -0.50 2.17; Zn 1.02 0.13 -2.51; Zn -2.29 1.43 0.33; In 2.25 -0.21 1.63; O -0.87 0.20 -2.67; Zn 1.19 -2.51 -0.76; O -2.87 -0.51 0.26; O 0.68 0.37 2.87; O 1.85 -2.11 1.04; O 2.33 1.74 0.84; Zn -2.11 -2.42 0.06; O -1.21 2.65 1.37; O 2.40 1.26 -1.80; O -1.20 -2.38 1.98; Zn 1.70 2.76 -0.80; O -0.57 -3.18 -1.05; O 1.86 -1.62 -2.39", "its_own_atoms'_wavenumbers_cm⁻¹": [247, 200, 148], "formation_energy_eV": {"r²SCAN": -0.29, "HSE06": -0.17, "DD-PBE0": -0.51, "HISS": -0.75, "HSE06, relaxed": -0.19}, "of_which_the_images'_correction_in_r²SCAN_eV": 0.09, "to_add_for_a_free_energy_eV": {"against": "1 bar of Cl₂"}}], "notes": ["At charge −1, this is the form into which it settled while its hops were searched, 0.03 eV under the first search's lowest in r²SCAN.", "At charge −1, the film doesn't go back once the defect is undone, but in r²SCAN stays 0.39 eV over where it began."], "note_on_the_runs": "A run of rough relaxations has up to four, with the time of all and the steps of the longest.", "run_times": ["rough r²SCAN relaxations of a search, in our DFT code, 18 runs (153 to 154 atoms): 49 to 1,499 s each on 4 vCPUs (AMD EPYC, Intel Xeon).", "relaxations with a learned potential, and not DFT (154 atoms): 6 s on one shared H100.", "r²SCAN relaxation and single point, in our DFT code, 3 runs (153 to 154 atoms): 167 to 1,153 s each on 8 vCPUs (AMD EPYC, Intel Xeon).", "single points in HSE06, DD-PBE0, HISS, with the search for lower states, in our DFT code, 2 runs (154 atoms): 35 to 45 s each on one H100.", "HSE06 relaxation and single point, in our DFT code, 2 runs (154 atoms): 21 to 43 s each on one H100.", "r²SCAN force constants by finite differences, in our DFT code, 3 runs (153 to 154 atoms): 172 to 224 s each on 8 vCPUs (AMD EPYC).", "the molecule Cl₂ in each method, with its modes, in our DFT code (2 atoms): 154 s on 8 vCPUs (AMD EPYC).", "rough r²SCAN relaxations of a search, in our DFT code (153 atoms): 44 s on 8 vCPUs (AMD EPYC).", "r²SCAN relaxation and single point, in our DFT code (153 atoms): 11 s on one H200.", "single points in HSE06, DD-PBE0, HISS, with the search for lower states, in our DFT code (153 atoms): 33 s on one H200.", "HSE06 relaxation and single point, in our DFT code (153 atoms): 17 s on one H200.", "single points in r²SCAN, HSE06, DD-PBE0, HISS, with the search for lower states, in our DFT code (153 atoms): 92 s on one H200.", "single points in HSE06, with the search for lower states, in our DFT code (153 atoms): 29 s on one H200."]}